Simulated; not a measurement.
{"formula": "C7H10ClN3O3S", "space_group": "P-1", "property": "effective masses", "method": {"name": "r²SCAN+rVV10 without spin–orbit coupling or phonons, as the bare bands' conductivity masses, averaged over each edge's carriers at 300 K", "program": "The DFT code and BoltzTraP2 26.3.1"}, "notes": ["A carrier's mass is the harmonic mean over directions.", "The distance to the next band is the least at one k-point, among the states within 0.1 eV of the edge.", "A density-of-states mass gives the effective density of states at 300 K, and can lie under the conductivity mass where a band isn't parabolic.", "Values are capped at 50 mₑ. A heavier mass is only rough, and the interpolation's noise can make it far too light.", "Coordinates of k are in the reciprocal axes of the conventional cell.", "The remaining notes are on the crystal's structure and ground state.", "In a crystal of molecules, the gap in r²SCAN+rVV10 was typically 35 to 45% narrower than by G₀W₀ in our tests."], "structure": {"cell": {"a": 7.046, "b": 7.288, "c": 11.307, "alpha": 79.75, "beta": 83.71, "gamma": 64.8}, "sites": [["C", "2i", 0.0327, 0.2668, 0.3869], ["C", "2i", 0.2172, 0.0853, 0.0517], ["C", "2i", 0.2339, 0.1433, 0.9285], ["C", "2i", 0.2518, 0.884, 0.0965], ["C", "2i", 0.2918, -0.0001, 0.8494], ["C", "2i", 0.3054, 0.7409, 0.0186], ["C", "2i", 0.3278, 0.7981, 0.896], ["H", "2i", 0.0395, 0.9844, 0.3834], ["H", "2i", 0.0747, 0.5288, 0.3742], ["H", "2i", 0.1747, 0.1991, 0.1113], ["H", "2i", 0.2498, 0.4855, 0.6142], ["H", "2i", 0.2607, 0.7211, 0.6071], ["H", "2i", 0.2352, 0.8403, 0.1924], ["H", "2i", 0.2847, -0.0093, 0.3763], ["H", "2i", 0.3059, 0.3004, 0.372], ["H", "2i", 0.3281, 0.5847, 0.0528], ["H", "2i", 0.3707, 0.6874, 0.8344], ["O", "2i", 0.0854, 0.1845, 0.6558], ["O", "2i", 0.402, 0.8715, 0.643], ["O", "2i", 0.4293, 0.1864, 0.6615], ["N", "2i", 0.1259, 0.066, 0.3832], ["N", "2i", 0.1472, 0.374, 0.3787], ["N", "2i", 0.176, 0.641, 0.599], ["S", "2i", 0.304, 0.0671, 0.6903], ["Cl", "2i", 0.1751, 0.3989, 0.8767]], "relaxed_in": "r²SCAN+rVV10", "starting_structure": "a measured one from the Crystallography Open Database"}, "values": {"electron_mass_mₑ": 13, "electron_masses_by_direction_mₑ": {"at 2° from the normal to the bc plane": 6.2, "at 2° from b": 14, "normal to the ab plane": "over 50"}, "electron_density_of_states_mass_mₑ": 9.1, "effective_density_of_conduction_states_at_300_K_per_cm3": 6.9e+20, "conduction_bottom_at": "Γ", "distance_to_the_next_conduction_band_eV": 0.15, "hole_mass_mₑ": 3.6, "hole_masses_by_direction_mₑ": {"at 5° from a": 1.9, "at 10° from the normal to the ac plane": 3.2, "normal to the ab plane": "over 50"}, "hole_density_of_states_mass_mₑ": 4.3, "effective_density_of_valence_states_at_300_K_per_cm3": 2.2e+20, "valence_top_at": "zone-boundary point k = (0.5, 0, 0)", "distance_to_the_next_valence_band_eV": 0.49}, "ground_state": {"method": "r²SCAN+rVV10", "program": "dft", "energy_above_hull_meV_per_atom": 191, "magnetic_order": "none"}, "notes_on_the_results": {"notes": ["Electrons, whose edge lies at Γ: 6.23 mₑ at 2° from the normal to the bc plane, 13.8 at 2° from b and 210 normal to the ab plane, with a harmonic mean of 12.6. Their density-of-states mass, with all bands and valleys, is 9.14 mₑ. At the edge's own wavevector, the next band lies 0.40 eV higher. Among the states within 0.1 eV of the edge, that vertical distance falls to about 0.15 eV.", "Holes, whose edge lies at the zone-boundary point k = (0.5, 0, 0): 1.95 mₑ at 5° from a, 3.23 at 10° from the normal to the ac plane and 940 normal to the ab plane, with a harmonic mean of 3.64. Their density-of-states mass, with all bands and valleys, is 4.29 mₑ. At the edge's own wavevector, the next band lies 0.62 eV lower. Among the states within 0.1 eV of the edge, that vertical distance falls to about 0.49 eV."], "on_the_method": {"known_error": "We have no test on crystals of molecules or on bands as narrow as its electrons' and holes', whose masses depend strongly on the functional, and whose real carriers often hop as small polarons."}}, "run_times": {"this_property": ["r²SCAN+rVV10 single point with band energies, 5 runs (50 atoms, 18 k-points): from 8 s (bands at 1 k-point) to 74 s (bands at 320 k-points) on 16 vCPUs (Intel Xeon), summing to 3.0 min.", "BoltzTraP2, band interpolation and Boltzmann transport (50 atoms, 5 bands, 326 irreducible k-points): 2 s on 4 vCPUs (AMD EPYC).", "Together these used 48 vCPU-minutes."]}}